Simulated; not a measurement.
{"formula": "PtAu2Ga2Sn2", "space_group": "C2/m", "property": "electric field gradients and quadrupole couplings", "method": {"name": "r²SCAN", "program": "dft", "known_error": "These runs use's own PAW data, which differ from the ground state's."}, "notes": ["The gradients are for atoms at rest. Vzz is the tensor's principal value of largest size. A coupling is the size of eQVzz/h, for the isotope's tabulated quadrupole moment Q (Stone, IAEA, INDC(NDS)-0833, 2021).", "Spin–orbit coupling is left out, which can move the gradients at and beside Pt, Au and Sn. In our tests it moved some heavy elements' by next to nothing, and Bi's in Bi₂Se₃ by over half.", "We haven't compared a gradient at Pt with measurement, so the known error doesn't cover it."], "caution": "Some of these results are doubtful; see the notes after them.", "values": {"sites": {"Pt": {"Vzz_1e21_V_per_m2": 7.93, "asymmetry": 0.32}, "Au": {"Vzz_1e21_V_per_m2": -9.95, "asymmetry": 0.68, "Vzz_axis": "at 59° to its shortest bond (to Ga)", "isotope": "197Au", "quadrupole_coupling_size_MHz": 132, "highest_NQR_line_MHz": 70.7}, "Ga": {"Vzz_1e21_V_per_m2": 7.13, "asymmetry": 0.57, "isotope": "69Ga", "quadrupole_coupling_size_MHz": 29.5, "highest_NQR_line_MHz": 15.5}, "Sn": {"Vzz_1e21_V_per_m2": 19.3, "asymmetry": 0.24}}}, "structure": {"cell": {"a": 12.794, "b": 3.965, "c": 6.353, "beta": 117.51}, "sites": [["Pt", "2a", 0, 0, 0], ["Au", "4i", 0.2617, 0, 0.3265], ["Ga", "4i", 0.088, 0, 0.4529], ["Sn", "4i", 0.3712, 0, 0.0449]], "relaxed_in": "r²SCAN", "starting_structure": "a calculated one from the Alexandria database"}, "ground_state": {"method": "r²SCAN", "program": "dft", "energy_above_hull_meV_per_atom": 95, "magnetic_order": "none"}, "notes_on_the_results": {"notes": ["By Löwdin's projections in the DFT code, Au's d orbitals hold 9.59 electrons, and dxy + dx²−y² − (dxz + dyz)/2 − dz² is +0.03, with z along the axis of Vzz. These counts move charge from anions to cations, so they compare only between sites with like neighbours, and to about 0.03 electron. A positive imbalance makes Vzz more positive, but uneven p orbitals, which aren't counted, often outweigh it.", "The gradient at Pt is what is left of large parts that cancel.", "The gradient at Au is less sure than the known error says. Those of linear gold(I) were 11 to 38% too small, and those of square-planar gold(III) up to 1.9 mm/s off, most of all where the measured one is near zero.", "At Pt, Ga and Sn, a coarser mesh of k-points may change the gradient by up to a quarter, or by 0.04 × 10²¹ V/m² where it is small."]}, "run_times": {"this_property": ["r²SCAN single point with electric field gradients (7 atoms, 3,000 k-points): 55 s on 16 vCPUs (Intel Xeon).", "r²SCAN single point with electric field gradients on a coarser k-mesh as a check (7 atoms, 1,470 k-points): 60 s on 4 vCPUs (Intel Xeon).", "r²SCAN single point (7 atoms, 648 k-points): 11 s on 16 vCPUs (AMD EPYC).", "Together these used 22 vCPU-minutes."]}}